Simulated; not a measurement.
{"formula": "Zr6RhZn5", "space_group": "Immm", "property": "optical response and colour of a metal", "method": {"name": "r²SCAN", "program": "dft", "known_error": "In our tests on 21 metals, its reflectance near 633 nm missed the measured one by 4 percentage points in the median, but by 19 to 28 in copper, TiN and AuAl₂, and in an earlier test by 38 in VN."}, "notes": ["The spectrum is that of independent particles, without local fields or spin–orbit coupling. The free electrons' damping isn't calculated, but taken as 0.1 eV. The transitions between bands are smeared by 0.1 eV, and their lifetimes, which would smooth peaks and dips, are left out.", "A reflectance is a flat surface's at normal incidence, and the colour is that of its mirror reflection in daylight. They and ε are means over polarisations. The film is free-standing and has that mean ε, and the sunlight is AM1.5G. The sphere is far smaller than the wavelength, and a value for a range is a mean over photon energy.", "The lowest plasmon is taken as the first energy at which ε₁ rises through zero with an ε₂ under 2, or under 5 if that zero is sharp. The strongest peak of energy loss can lie far higher. Over 8 eV ε₁ often grazes zero, so the plasmon can be many eV wide, and another zero could have counted. Its energy hasn't been tested against measurement."], "structure": {"cell": {"a": 4.686, "b": 6.609, "c": 14.143}, "sites": [["Zr", "4g", 0, 0.2474, 0], ["Zr", "8l", 0, 0.2512, 0.3344], ["Rh", "2b", 0, 0.5, 0.5], ["Zn", "2c", 0.5, 0.5, 0], ["Zn", "4i", 0, 0, 0.1697], ["Zn", "4j", 0.5, 0, 0.3328]], "relaxed_in": "r²SCAN", "starting_structure": "a calculated one from the Alexandria database"}, "values": {"unscreened_plasma_energy_of_free_electrons_eV": 2.1, "least_unscreened_plasma_energy_over_polarisations_eV": 1.89, "polarisation_of_plasmon_and_onset": "along a", "lowest_plasmon_eV": 15.01, "interband_onset_eV": null, "reflectance_percent": {"450 nm": 50, "550 nm": 55, "633 nm": 55, "650 nm": 55}, "permittivity_at_633_nm": {"ε1": 1.9, "ε2": 24}, "interband_ε2": {"0.5 eV": 72, "0.75 eV": 50, "1 eV": 41, "1.25 eV": 31, "1.5 eV": 25, "2 eV": 24, "3 eV": 13, "5 eV": 8.4}, "colour_CIELAB": {"L*": 79, "a*": -1, "b*": 4, "C*": 4}, "sunlight_absorbed_by_an_opaque_piece_percent": 43, "daylight_through_a_10_nm_film_percent": 21, "width_of_hyperbolic_range_eV": 0.0, "absorption_of_a_small_sphere_in_water_um2_per_um3": {"400 to 700 nm": 15, "700 to 1350 nm": 4.9}, "mean_interband_ε2_from_800_to_2500_nm": 41}, "ground_state": {"method": "r²SCAN", "program": "dft", "energy_above_hull_meV_per_atom": 44, "magnetic_order": "none"}, "notes_on_the_results": {"notes": ["The free electrons' plasma energy is 2.10 eV (2.3 along a, 2.1 along b and 1.9 along c). The plasmon is given for light polarised along a, where the crystal conducts best. That polarisation's ε₁ first rises through zero at 0.29 eV, but with an ε₂ of 98 that is too damped to count as a plasmon. The lowest zero that is sharp, or has little loss, is the plasmon at 15.01 eV.", "For light polarised along a, the ε₂ of the transitions between bands is already over 1 at 0.3 eV, the lowest energy that is looked at, so no onset is given. A clear window, in which it stays under 1 just above the plasmon, is looked for only where the plasmon lies under 5 eV.", "The absorption of a small sphere of it in water has no strong, clear peak between 0.5 and 5 eV, but rises to 61 μm² per μm³ by 5 eV. The sphere's plasmon needs ε₁ near −3.5 and a small ε₂.", "From 0.87 eV to 1.22 eV, ε₁ is negative for one polarisation and positive for another, and that is the widest of several such stretches. But to count as hyperbolic it has to be larger in size than ε₂ in both, and no such range is 0.05 eV wide. Within that stretch it comes nearest at 0.98 eV, where ε is −3.8 + 42i along a, 3.1 + 41i along b and 3.7 + 43i along c."]}, "run_times": {"this_property": ["r²SCAN single point with independent-particle optics (12 atoms, 243 k-points, 176 bands, k·p interpolation between the k-points): 4.0 min on 4 vCPUs (Intel Xeon)."]}}